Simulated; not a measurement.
{"formula": "ZrNbCu2Ge4", "space_group": "P4mm", "property": "optical response and colour of a metal", "method": {"name": "r²SCAN", "program": "dft", "known_error": "In our tests on 21 metals, its reflectance near 633 nm missed the measured one by 4 percentage points in the median, but by 19 to 28 in copper, TiN and AuAl₂, and in an earlier test by 38 in VN."}, "notes": ["The spectrum is that of independent particles, without local fields or spin–orbit coupling. The free electrons' damping isn't calculated, but taken as 0.1 eV. The transitions between bands are smeared by 0.1 eV, and their lifetimes, which would smooth peaks and dips, are left out.", "A reflectance is a flat surface's at normal incidence, and the colour is that of its mirror reflection in daylight. They and ε are means over polarisations. The film is free-standing and has that mean ε, and the sunlight is AM1.5G. The sphere is far smaller than the wavelength, and a value for a range is a mean over photon energy.", "r²SCAN puts the filled d bands of Cu too high, so any transitions from them begin too low, in a true metal by some tenths of an eV.", "The lowest plasmon is taken as the first energy at which ε₁ rises through zero with an ε₂ under 2, or under 5 if that zero is sharp. The strongest peak of energy loss can lie far higher. Over 8 eV ε₁ often grazes zero, so the plasmon can be many eV wide, and another zero could have counted. Its energy hasn't been tested against measurement."], "values": {"unscreened_plasma_energy_of_free_electrons_eV": 3.22, "least_unscreened_plasma_energy_over_polarisations_eV": 1.84, "polarisation_of_plasmon_and_onset": "across c", "lowest_plasmon_eV": 18.14, "interband_onset_eV": null, "reflectance_percent": {"450 nm": 53, "550 nm": 54, "633 nm": 59, "650 nm": 60}, "permittivity_at_633_nm": {"ε1": 2.1, "ε2": 31}, "interband_ε2": {"0.5 eV": 20, "0.75 eV": 29, "1 eV": 33, "1.25 eV": 31, "1.5 eV": 35, "2 eV": 29, "3 eV": 18, "5 eV": 13}, "colour_CIELAB": {"L*": 79, "a*": 2, "b*": 3, "C*": 3}, "sunlight_absorbed_by_an_opaque_piece_percent": 44, "daylight_through_a_10_nm_film_percent": 18, "width_of_hyperbolic_range_eV": 0.07, "absorption_of_a_small_sphere_in_water_um2_per_um3": {"400 to 700 nm": 11, "700 to 1350 nm": 3.2}, "mean_interband_ε2_from_800_to_2500_nm": 31}, "structure": {"cell": {"a": 3.719, "c": 9.132}, "sites": [["Zr", "1a", 0, 0, 0], ["Nb", "1b", 0.5, 0.5, 0.4649], ["Cu", "2c", 0.5, 0, 0.7289], ["Ge", "1a", 0, 0, 0.553], ["Ge", "1b", 0.5, 0.5, 0.9053], ["Ge", "2c", 0.5, 0, 0.2398]], "relaxed_in": "r²SCAN", "starting_structure": "a calculated one from the Open Quantum Materials Database"}, "ground_state": {"method": "r²SCAN", "program": "dft", "energy_above_hull_meV_per_atom": 0, "magnetic_order": "none"}, "notes_on_the_results": {"notes": ["The free electrons' plasma energy is 3.22 eV (3.7 across c and 1.8 along c). The plasmon is given for light polarised across c, where the crystal conducts best. That polarisation's ε₁ first rises through zero at 0.54 eV, but with an ε₂ of 25 that is too damped to count as a plasmon. The lowest zero that is sharp, or has little loss, is the plasmon at 18.14 eV.", "Up to 8 eV, the mean ε₂ of the transitions between bands has a local peak of 36 at 1.5 eV. For light polarised across c, the ε₂ of the transitions between bands is already over 1 at 0.3 eV, the lowest energy that is looked at, so no onset is given. A clear window, in which it stays under 1 just above the plasmon, is looked for only where the plasmon lies under 5 eV.", "The absorption of a small sphere of it in water has no strong, clear peak between 0.5 and 5 eV, but rises to 40 μm² per μm³ by 5 eV. The sphere's plasmon needs ε₁ near −3.5 and a small ε₂.", "From 0.33 eV to 0.40 eV the crystal is hyperbolic: ε₁ is negative for one polarisation and positive for another, and in both larger in size than ε₂. The loss matters least at 0.36 eV, where ε is −54 + 45i across c and 33 + 27i along c. Its lower end is set by the positive ε₁, and just beyond it ε is 28 + 28i along c. Its upper end is set by the negative ε₁, and just beyond it ε is −34 + 35i across c."]}, "run_times": {"this_property": ["r²SCAN single point with independent-particle optics (8 atoms, 486 k-points, 109 bands, k·p interpolation between the k-points): 70 s on 4 vCPUs (AMD EPYC)."]}}